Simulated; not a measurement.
{"formula": "Cs3RbCd2Pb2", "space_group": "Pm", "property": "Bader charges", "method": {"name": "r²SCAN, with Bader's analysis of the density", "program": "our DFT code", "known_error": "In our tests on over 100 crystals, our DFT code's and VASP's mean charges of an element differed by 0.01 e in the median, and by about 0.3 e at most, in perchlorates, where our DFT code's match a calculation with all the electrons."}, "notes": ["A Bader charge is not an oxidation state: in a salt it's usually smaller, and in an alloy it also counts how the atoms share the space.", "Our own script averages the atoms' charges, and gives any maximum of the density on a bond between two like atoms of a non-metal or metalloid to those atoms.", "The values leave out spin–orbit coupling.", "The remaining notes are on the crystal's structure and ground state.", "Without spin–orbit coupling, the gap in r²SCAN of a compound of Pb, Bi or Po can be far wider than the real one, as it is in PbTe and Bi₂Te₃."], "values": {"mean_charges_e": {"Cs": 0.66, "Rb": 0.7, "Cd": -0.27, "Pb": -1.07}, "mean_basin_volumes_Å3": {"Cs": 45.9, "Rb": 36.2, "Cd": 41.8, "Pb": 58.7}}, "structure": {"cell": {"a": 7.313, "b": 7.031, "c": 7.633, "beta": 107.31}, "sites": [["Cs", "1a", 0, 0, 0], ["Cs", "1a", 0.3471, 0, 0.6719], ["Cs", "1b", 0.0613, 0.5, 0.3555], ["Rb", "1b", 0.7202, 0.5, 0.6876], ["Cd", "2c", 0.5298, 0.2488, 0.184], ["Pb", "1a", 0.7806, 0, 0.4389], ["Pb", "1b", 0.2955, 0.5, 0.9181]], "relaxed_in": "r²SCAN", "starting_structure": "a calculated one from the Open Quantum Materials Database"}, "ground_state": {"method": "r²SCAN", "program": "our DFT code", "energy_above_hull_meV_per_atom": 2, "magnetic_order": "none"}, "run_times": {"this_property": ["Our DFT code, r²SCAN single point with Bader charges (8 atoms, 120 k-points): 59 s on 4 vCPUs (Intel Xeon)."]}}